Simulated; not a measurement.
{"material": "Cu(001) on Nb₂O₅(110) (B-type pentoxide structure)", "family": "metal films on oxides and halides", "design": {"metal": "Cu(001)", "substrate": "Nb2O5(110)"}, "interface": "Cu(001) on Nb₂O₅(110) (B-type pentoxide structure)", "metal_structure": "fcc", "model": "A clean film on a clean face, at 0 K. It is strained to a common cell with at least six of its atoms to a layer, and never to a smaller one or a multiple of that, even where the two lattices match, so it usually meets the face at many different sites. The work of adhesion is the work to part them, or twice the metal's surface energy if that is less. The contact angle follows from it by the Young–Dupré equation.", "method": "r²SCAN+rVV10 with PAW at 450 eV, in the DFT code. The learned potential PET-MAD searched for the face's reconstruction and the film's placing, and DFT relaxed the lowest that it found, with the ceramic's lower half held and the film's outer layers rigid. There is no dipole correction. Each material's crystal and surface energy, and an insulator's band edges, were calculated once beforehand, and aren't among this design's timed runs.", "check_against_measurements": {"summary": "The work of adhesion was compared with published wetting, mostly read at second hand (Harding 1970, Ogino 1973, Li 1992, Gladkikh 2015, and others). Nearly all is of liquid drops, whose works were divided by 0.78, the median ratio of the liquids' measured tensions to the calculated surface energies. On 46 pairs, changes were 0.73 J/m² off, against 0.84 for predicting none, but changes of substrate alone were no better than predicting none, and Fe, Co and Ni on silica came out about 1 J/m² too low. So the least change is supported only for a change of metal. A single contact angle, fitted to all pairs, does better, at 0.60. Pairs that reacted in the laboratory were left out, though some are allowed here, such as Ti on MgO. The angle was not scored, and the height and the barrier are unchecked. Three pairs that were found later, on Y₂O₃ and BaTiO₃, were missed by 0.4 to 0.6 J/m², and leave those figures nearly as they are. Only 16 of the listed crystals were compared, so the rest are unchecked, as are films of Sb, Bi and compounds.", "properties": {"work of adhesion": {"bar": "missed, with an error in a change of 0.73 J/m² where at most 0.45 was allowed, and 73% of signs right where 80% were needed", "least_change_taken_as_resolved": "0.8 J/m²"}}, "failed": {"a work of adhesion's change between two substrates": "an error in a change of 0.68 J/m², against a bar of 0.45 and 0.60 for predicting no change"}}, "warnings": ["There is no Hubbard U, and no spin unless the metal is a magnet, so electrons that pass to the oxide's cations are poorly described."], "work_of_adhesion_J_per_m2": 1.09, "work_to_part_J_per_m2": 1.09, "work_to_part_before_sides_relax_J_per_m2": 1.31, "work_to_part_by_PET_MAD_J_per_m2": 0.83, "given_back_as_sides_relax_J_per_m2": {"film": 0.03, "ceramic": 0.19}, "contact_angle_degrees": 118, "metal_surface_energy_J_per_m2": 2.02, "ceramic_surface_energy_mean_of_both_faces_J_per_m2": 1.24, "first_layer_above_highest_ceramic_atom_angstrom": 2.02, "first_layer_to_nearest_ceramic_atom": {"Cu–O": {"least_angstrom": 1.99, "mean_angstrom": 2.73, "film_atoms": 6, "film_atoms_near_the_least": 2, "near_means_within_angstrom": 0.35}, "Cu–Nb": {"least_angstrom": 2.85, "mean_angstrom": 3.24, "film_atoms": 6, "film_atoms_near_the_least": 4, "near_means_within_angstrom": 0.35}}, "in_the_top_angstrom_of_a_cell_of_the_bare_face": "2 O and 1 Nb", "area_angstrom2": 36.8, "film_principal_strains": [0.0258, -0.0571], "angle_as_laid_between_film_shortest_in_plane_bond_and_face_shortest_repeat_degrees": 27.5, "k_mesh": [5, 4, 1], "electron_barrier_with_HSE06_edges_eV": 1.03, "ceramic_HSE06_gap_on_its_mesh_eV": 4.18, "barrier_range_over_the_middle_atoms_eV": 0.65, "barrier_definition": "The bulk's HSE06 conduction edge, lined up on the electrostatic potential at the slab's middle atoms, less the slab's r²SCAN+rVV10 Fermi level. The range is the span of those atoms' line-ups. That span is between single sites of a thin, relaxed slab, and isn't the mean's error. In 173 test designs the innermost atoms alone moved the mean by at most about 0.25 eV.", "bulk_HSE06_and_r2SCAN_edges_seconds_on_16_CPUs": 34, "crystals": ["Nb₂O₅ is indexed in C2/c, with a = 12.775 Å, b = 4.868 Å, c = 5.549 Å, β = 105.1°, as DFT relaxed it. It started from the Crystallography Open Database's entry 1528678, which PET-MAD relaxed first."], "structure_relaxed_by_PET_MAD": {"cell_angstrom": [[5.549, 0.0, 0.0], [-1.66, 6.631, 0.0], [0.0, 0.0, 26.844]], "elements": ["O", "Nb", "O", "O", "O", "Nb", "O", "O", "Nb", "O", "O", "O", "Nb", "O", "O", "Nb", "O", "O", "O", "Nb", "O", "O", "Nb", "O", "O", "O", "Nb", "O", "Cu", "Cu", "Cu", "Cu", "Cu", "Cu", "Cu", "Cu", "Cu", "Cu", "Cu", "Cu", "Cu", "Cu", "Cu", "Cu", "Cu", "Cu", "Cu", "Cu", "Cu", "Cu", "Cu", "Cu"], "positions_angstrom": [[-0.349, 4.59, 5.5], [0.198, 2.82, 6.123], [0.238, 0.98, 5.635], [2.701, 0.565, 6.574], [1.877, 3.055, 6.653], [-0.657, 6.073, 6.728], [4.564, 2.692, 7.504], [3.436, 5.454, 7.614], [2.927, 1.779, 7.975], [0.596, 5.135, 8.11], [1.062, 0.92, 8.455], [3.86, 0.566, 9.093], [2.033, 5.09, 9.238], [2.501, 3.235, 9.247], [-0.229, 2.901, 10.299], [0.138, 1.11, 10.173], [3.905, 5.543, 10.29], [1.156, 5.234, 10.99], [1.651, 1.05, 11.271], [-0.742, 4.427, 11.502], [4.402, 0.722, 11.763], [3.261, 3.499, 12.162], [2.848, 0.138, 12.51], [0.408, 3.152, 12.91], [-0.505, 5.639, 12.889], [1.981, 5.343, 13.817], [2.031, 3.409, 13.546], [2.603, 1.48, 13.908], [0.927, 8.426, 15.854], [4.366, 9.572, 15.983], [2.245, 10.591, 15.965], [0.151, 11.754, 15.799], [3.494, 12.777, 15.882], [3.108, 7.377, 15.956], [1.358, 6.757, 17.68], [4.799, 7.859, 17.708], [2.643, 8.962, 17.747], [0.53, 10.09, 17.709], [3.969, 11.226, 17.724], [1.817, 12.296, 17.707], [0.945, 8.427, 19.564], [4.367, 9.532, 19.564], [2.241, 10.637, 19.564], [0.115, 11.742, 19.564], [3.537, 12.847, 19.564], [3.071, 7.322, 19.564], [1.36, 6.769, 21.344], [4.782, 7.874, 21.344], [2.656, 8.979, 21.344], [0.53, 10.084, 21.344], [3.952, 11.189, 21.344], [1.826, 12.294, 21.344]]}, "structure_relaxed_by_DFT": {"cell_angstrom": [[5.549, 0.0, 0.0], [-1.66, 6.631, 0.0], [0.0, 0.0, 26.844]], "elements": ["O", "Nb", "O", "O", "O", "Nb", "O", "O", "Nb", "O", "O", "O", "Nb", "O", "O", "Nb", "O", "O", "O", "Nb", "O", "O", "Nb", "O", "O", "O", "Nb", "O", "Cu", "Cu", "Cu", "Cu", "Cu", "Cu", "Cu", "Cu", "Cu", "Cu", "Cu", "Cu", "Cu", "Cu", "Cu", "Cu", "Cu", "Cu", "Cu", "Cu", "Cu", "Cu", "Cu", "Cu"], "positions_angstrom": [[-0.349, 4.59, 5.5], [0.198, 2.82, 6.123], [0.238, 0.98, 5.635], [2.701, 0.565, 6.574], [1.877, 3.055, 6.653], [-0.657, 6.073, 6.728], [4.564, 2.692, 7.504], [3.436, 5.454, 7.614], [2.927, 1.779, 7.975], [0.596, 5.135, 8.11], [1.062, 0.92, 8.455], [3.86, 0.566, 9.093], [2.033, 5.09, 9.238], [2.501, 3.235, 9.247], [-0.215, 2.915, 10.27], [0.145, 1.112, 10.186], [3.902, 5.542, 10.266], [1.163, 5.231, 10.961], [1.648, 1.042, 11.25], [-0.746, 4.418, 11.489], [4.398, 0.732, 11.731], [3.277, 3.508, 12.143], [2.869, 0.119, 12.528], [0.38, 3.17, 12.909], [-0.506, 5.658, 12.858], [1.977, 5.36, 13.772], [2.017, 3.407, 13.525], [2.593, 1.489, 13.857], [0.9, 8.416, 15.824], [4.333, 9.563, 15.938], [2.211, 10.594, 15.928], [0.118, 11.76, 15.78], [3.467, 12.778, 15.881], [3.086, 7.372, 15.932], [1.335, 6.756, 17.633], [4.776, 7.862, 17.67], [2.626, 8.965, 17.699], [0.503, 10.086, 17.655], [3.936, 11.209, 17.683], [1.789, 12.29, 17.67], [0.924, 8.423, 19.503], [4.347, 9.528, 19.503], [2.221, 10.633, 19.503], [0.094, 11.738, 19.503], [3.517, 12.844, 19.503], [3.051, 7.318, 19.503], [1.34, 6.765, 21.284], [4.762, 7.87, 21.284], [2.636, 8.976, 21.284], [0.509, 10.081, 21.284], [3.932, 11.186, 21.284], [1.806, 12.291, 21.284]]}, "run_times": ["search of a film's placings with PET-MAD (52 atoms): 50 s on 16 vCPUs (AMD EPYC).", "r²SCAN+rVV10 relaxation of a slab, 5 runs (24 to 52 atoms): 27 to 185 s each on 16 vCPUs (AMD EPYC, Intel Xeon).", "r²SCAN+rVV10 levels of a slab (52 atoms): 27 s on 16 vCPUs (AMD EPYC)."]}